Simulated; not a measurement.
{"formula": "AgSb2As", "space_group": "P4mm", "property": "electric field gradients and quadrupole couplings", "method": {"name": "r²SCAN", "program": "dft", "known_error": "In our tests on 74 crystals, 83 quadrupole couplings of various elements lay typically 10% from the measured ones, and within 25% four times in five, though small ones can be far off."}, "notes": ["The gradients are for atoms at rest. Vzz is the tensor's principal value of largest size. A coupling is the size of eQVzz/h, for the isotope's tabulated quadrupole moment Q (Stone, IAEA, INDC(NDS)-0833, 2021). A site's number counts its element's sites in the structure's order.", "Spin–orbit coupling is left out, which can move the gradients at and beside Sb. In our tests it moved some heavy elements' by next to nothing, and Bi's in Bi₂Se₃ by over half."], "caution": "Some of these results are doubtful; see the notes after them.", "structure": {"cell": {"a": 4.083, "c": 5.833}, "sites": [["Ag", "1a", 0, 0, 0], ["Sb", "1a", 0, 0, 0.4973], ["Sb", "1b", 0.5, 0.5, 0.9777], ["As", "1b", 0.5, 0.5, 0.5232]], "relaxed_in": "r²SCAN", "starting_structure": "a calculated one from the Alexandria database"}, "values": {"sites": {"Ag": {"Vzz_1e21_V_per_m2": -0.19, "asymmetry": 0.0}, "Sb1": {"Vzz_1e21_V_per_m2": -22.4, "asymmetry": 0.0, "isotope": "121Sb", "quadrupole_coupling_size_MHz": 294, "highest_NQR_line_MHz": 88.2}, "Sb2": {"Vzz_1e21_V_per_m2": 9.85, "asymmetry": 0.0, "isotope": "121Sb", "quadrupole_coupling_size_MHz": 129, "highest_NQR_line_MHz": 38.8}, "As": {"Vzz_1e21_V_per_m2": -0.94, "asymmetry": 0.0, "Vzz_axis": "along c (towards a neighbouring Sb)", "isotope": "75As", "quadrupole_coupling_size_MHz": 7.05, "highest_NQR_line_MHz": 3.52}}}, "ground_state": {"method": "r²SCAN", "program": "dft", "energy_above_hull_meV_per_atom": 129, "magnetic_order": "none"}, "notes_on_the_results": {"notes": ["At As, a coarser mesh of k-points changes the gradient by 12%.", "By Löwdin's projections, As's p orbital along the axis of Vzz holds 1.14 electrons, and the two across it 1.17 each on average. These counts move charge from anions to cations, so they compare only between sites with like neighbours, and to about 0.03 electron. In our tests an imbalance of under 0.2 electron followed the gradient poorly.", "At Ag, Sb1 and Sb2, a coarser mesh of k-points may change the gradient by up to a quarter, or by 0.04 × 10²¹ V/m² where it is small."]}, "run_times": {"this_property": ["r²SCAN single point with electric field gradients (4 atoms, 10,192 k-points): 21 s on 16 vCPUs (AMD EPYC).", "r²SCAN single point with electric field gradients (4 atoms, 3,920 k-points): 37 s on 4 vCPUs (AMD EPYC).", "r²SCAN single point (4 atoms, 2,048 k-points): 28 s on 4 vCPUs (AMD EPYC).", "Together these used 9.9 vCPU-minutes."]}}